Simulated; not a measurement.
{"formula": "RbNbO3", "space_group": "Amm2", "property": "lattice thermal conductivity", "of": {"temperature_K": 600}, "method": {"name": "the phonons' Boltzmann equation by relaxation times, with three-phonon and isotope scattering, and wave-like tunnelling between branches, on forces from r²SCAN", "program": "The DFT code and phono3py 4.13, with our own scripts for the force constants", "known_error": "In our tests near 300 K, some in PBEsol, crystals that were too anharmonic for this method or had imaginary modes came out at 0.3 to 4 times the measured value."}, "notes": ["An element's sites are numbered in the order in which the structure lists them.", "Wavevectors q are in the reciprocal axes of the conventional cell.", "The remaining notes are on the crystal's structure and ground state.", "The measured crystal that matches it was made under high pressure, and may be only metastable at normal pressure.", "A real form can lie above another if it is made at high pressure or temperature. DFT can also misrank two forms, as r²SCAN puts rutile above anatase, and hcp Co above bcc.", "The gap in r²SCAN is typically 20 to 30% too narrow, by our tests."], "caution": "Some of these results are doubtful; see the notes after them.", "structure": {"cell": {"a": 3.981, "b": 5.865, "c": 5.907}, "sites": [["Rb", "2a", 0, 0, 0], ["Nb", "2b", 0.5, 0, 0.4781], ["O", "2a", 0, 0, 0.5239], ["O", "4e", 0.5, 0.2395, 0.2741]], "relaxed_in": "r²SCAN", "starting_structure": "a measured one from the Crystallography Open Database"}, "values": {"conductivity_W_per_m_K": null}, "ground_state": {"method": "r²SCAN", "program": "dft", "energy_above_hull_meV_per_atom": 28, "magnetic_order": "none"}, "notes_on_the_results": {"notes": ["The conductivity isn't settled, since the fitted force constants give imaginary phonons, among them a long sound wave of 18i cm⁻¹ at q = (0, 0, 2/9) (in the Brillouin zone of Amm2), moving the atoms mostly along b, with 44% of its kinetic energy on Nb, 35% on Rb and 21% on O (14% on O2), so the crystal may be unstable at 0 K in this method, though the error from the fit or the k-points can be as large in a soft mode.", "With the imaginary modes simply left out, phono3py gives 3.8 W/(m K) at 600 K, as a mean over directions, with principal values from 3.0 to 5.3. That is by relaxation times and tunnelling, and without four-phonon scattering. It may be far off, and counts as no value. In our test in DFT, five real crystals with modes of up to 110i cm⁻¹ came out at 0.3 to 1.9 times their measured conductivities.", "A separate calculation of its harmonic spectrum, by frozen waves, found no imaginary mode at its own wavevectors.", "The remaining notes are on the crystal's structure and ground state.", "The crystal lies 28 meV per atom above another structure of this formula, a measured one (COD 1530739) in space group P-1."]}, "run_times": {"this_property": ["Drawing of randomly displaced supercells: 2 s on 4 vCPUs (Intel Xeon).", "r²SCAN single point, 222 runs: from 5 s (20 atoms, 2×2×2 k-mesh) to 39 s (30 atoms, 18 k-points) on 4 vCPUs (Intel Xeon), summing to 58 min.", "r²SCAN DFPT permittivity and Born charges with their ground state (5 atoms, 128 k-points, further k-points of its own for the field's response): 20 s on 4 vCPUs (Intel Xeon).", "phono3py, harmonic phonons, after a fit of force constants to given forces (5 atoms, 2,430 q-points): 37 s on 16 vCPUs (Intel Xeon).", "phono3py, phonon Boltzmann transport by relaxation times with three-phonon scattering, after a fit of force constants to given forces (5 atoms, 2,430 q-points): 3.5 min on 16 vCPUs (Intel Xeon).", "Together these used 5.0 vCPU-hours."]}}